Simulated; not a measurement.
{"formula": "CuZnP2O7", "space_group": "P-1", "property": "lattice thermal conductivity", "of": {"temperature_K": 600}, "method": {"name": "the phonons' Boltzmann equation with three-phonon, four-phonon and isotope scattering but none by spins, and wave-like tunnelling between branches, on forces from r²SCAN", "program": "The DFT code, phono3py 4.13 and FourPhonon 1.3, with our own scripts for the force constants", "known_error": "In our test of r²SCAN near 300 K on 7 crystals with such strongly damped phonons, it was typically a factor of 1.4 from the measured value, and mostly too low. None of those was a metal or a magnet, or held hydrogen."}, "notes": ["The crystal is taken as perfectly ordered, and any mixing of its elements on one kind of site, as in a solid solution, would usually lower the conductivity, and greatly if their masses differ widely.", "The conductivity is a mean over directions, for the perfect lattice as it is at 0 K, whether or not that survives to this temperature.", "The force constants were fitted to the forces in 70 randomly displaced supercells, with Born charges found by perturbation theory with PBEsol+U, on the crystal as relaxed in that, with a U of 7 eV on Cu.", "The forces are those of the antiferromagnetic state that was calculated, at 0 K. Heat that the spins carry is left out, and so is their scattering of phonons. That scattering would lower the lattice's part, above all where the spins are disordered. In our test at 300 K, MnF₂, MnO and MnTe, and NiO and Fe₂O₃ with a U, came out at 0.7 to 1.4 times their measured conductivities, but Cr₂O₃ at 3.4 times.", "The strongest bonds set the cubic forces' share, which says little of a loosely held atom.", "The carriers' medians are weighted by the heat that each mode carries, and that of the free path needn't be the product of the other two. These medians follow whichever modes still carry the heat, so more scattering can raise them.", "The carriers' speed along a direction is only its part that way, and the figures that name no direction are of the mean.", "Branches are counted from the lowest at each wavevector.", "The phonons' mesh has 343 wavevectors, and a listed mode's share of the heat is that of all its equivalent wavevectors together. The modes nearest Γ also stand for the longer waves that the mesh misses, so their shares, and those of the lowest frequencies, depend on the mesh. The four-phonon rates are sampled at random, so the lifetime and share of a mode that is scattered mostly that way can be far off.", "Tunnelling between branches is in the conductivity, and is left out of the shares of the heat and of the medians.", "An element's sites are numbered in the order in which the structure lists them.", "The heat capacity and the diffusivity too are the vibrations' alone.", "Wavevectors q are in the reciprocal axes of the conventional cell.", "The remaining notes are on the crystal's structure and ground state.", "r²SCAN can choose the wrong magnetic order, or give one to a crystal that really has none."], "caution": "Some of these results are doubtful; see the notes after them.", "structure": {"cell": {"a": 6.08, "b": 6.279, "c": 7.112, "alpha": 69.68, "beta": 75.96, "gamma": 80.83}, "sites": [["Cu", "2i", 0.1617, 0.0939, 0.2763], ["Zn", "2i", 0.4403, 0.285, 0.6986], ["P", "2i", 0.1002, 0.6388, 0.174], ["P", "2i", 0.3418, 0.7895, 0.7355], ["O", "2i", 0.1027, 0.3943, 0.3093], ["O", "2i", 0.1311, 0.248, 0.8659], ["O", "2i", 0.1528, 0.9486, 0.6451], ["O", "2i", 0.2352, 0.7849, 0.2344], ["O", "2i", 0.25, 0.6225, 0.9557], ["O", "2i", 0.4561, 0.6301, 0.6138], ["O", "2i", 0.4888, 0.0663, 0.2445]], "relaxed_in": "r²SCAN", "starting_structure": "a calculated one from the Alexandria database"}, "values": {"conductivity_W_per_m_K": 2.5, "conductivity_by_axis_W_per_m_K": {"a": 2.9, "b": 3.0, "c": 1.8}, "principal_conductivities_W_per_m_K": [1.5, 2.9, 3.1], "isotopically_pure_conductivity_W_per_m_K": 2.5, "conductivity_in_100_nm_grains_W_per_m_K": 2.1, "conductivity_by_axis_within_one_100_nm_grain_W_per_m_K": {"a": 2.5, "b": 2.6, "c": 1.5}, "frequency_below_which_heat_is_carried_in_100_nm_grains_cm-1": {"50%": 70, "90%": 287}, "percent_of_heat_by_the_lowest_three_branches_in_100_nm_grains": 63, "lattice_thermal_diffusivity_mm2_per_s": 0.78, "isochoric_heat_capacity_MJ_per_m3_K": 3.2, "heat_carriers": {"median_free_path_nm": 11, "median_speed_km_per_s": 2.9, "median_lifetime_ps": 3.1, "percent_of_heat_capacity_that_carries_half_the_heat": 0.69}, "heat_carriers_along_the_best_direction": {"median_speed_km_per_s": 2.3, "median_lifetime_ps": 3.1, "percent_of_heat_capacity_that_carries_half_the_heat": 0.61}, "heat_carriers_along_the_worst_direction": {"median_speed_km_per_s": 1.5, "median_lifetime_ps": 4.5, "percent_of_heat_capacity_that_carries_half_the_heat": 0.29}, "frequency_below_which_heat_is_carried_cm-1": {"50%": 60, "90%": 242}, "percent_of_heat_by_frequency_cm-1": {"0 to 100": 73, "100 to 200": 14, "200 to 300": 5, "300 to 400": 1, "400 to 500": 1, "500 to 600": 1, "over 600": 4}, "percent_of_heat_by_branch": {"1": 25, "2": 30, "3": 15, "4": 3, "5": 2, "6": 1, "7 to 66": 24}, "modes_that_carry_the_most_heat": [{"branch": 2, "at": "q = (0, 1/7, 0)", "equivalent_wavevectors": 2, "frequency_cm-1": 30, "speed_km_per_s": 3.7, "lifetime_ps": 32, "percent_of_heat": 4.2}, {"branch": 2, "at": "q = (1/7, 0, 0)", "equivalent_wavevectors": 2, "frequency_cm-1": 31, "speed_km_per_s": 3.7, "lifetime_ps": 30, "percent_of_heat": 4.2}, {"branch": 2, "at": "q = (0, 0, 1/7)", "equivalent_wavevectors": 2, "frequency_cm-1": 21, "speed_km_per_s": 2.9, "lifetime_ps": 40, "percent_of_heat": 2.9}, {"branch": 1, "at": "q = (1/7, 0, 0)", "equivalent_wavevectors": 2, "frequency_cm-1": 24, "speed_km_per_s": 3.5, "lifetime_ps": 20, "percent_of_heat": 2.5}, {"branch": 2, "at": "q = (1/7, 0, 1/7)", "equivalent_wavevectors": 2, "frequency_cm-1": 34, "speed_km_per_s": 3.6, "lifetime_ps": 20, "percent_of_heat": 2.4}, {"branch": 1, "at": "q = (0, 1/7, 0)", "equivalent_wavevectors": 2, "frequency_cm-1": 24, "speed_km_per_s": 2.9, "lifetime_ps": 21, "percent_of_heat": 1.8}, {"branch": 2, "at": "q = (0, 1/7, 1/7)", "equivalent_wavevectors": 2, "frequency_cm-1": 34, "speed_km_per_s": 3.7, "lifetime_ps": 13, "percent_of_heat": 1.8}, {"branch": 3, "at": "q = (0, 1/7, 0)", "equivalent_wavevectors": 2, "frequency_cm-1": 52, "speed_km_per_s": 6.5, "lifetime_ps": 4.3, "percent_of_heat": 1.7}], "heat_capacity_weighted_anharmonic_linewidth_percent_of_frequency": 4.3, "cubic_forces_at_classical_thermal_displacements_percent_of_harmonic": 19, "four_phonon_percent_of_heat_carrying_phonons_scattering": 19, "tunnelling_percent_of_conductivity": 26}, "ground_state": {"method": "r²SCAN", "program": "dft", "energy_above_hull_meV_per_atom": 10, "magnetic_order": "antiferromagnetic"}, "notes_on_the_results": {"notes": ["The direction of the lowest principal value lies 19° from the normal to a and b.", "The conductivity would be 20% higher without four-phonon scattering, and unchanged in the relaxation-time approximation.", "Our own correction for the longest sound waves, which phono3py's mesh samples poorly, gives 12% of the conductivity.", "The grains' walls are taken to scatter every phonon. The conductivity in grains includes 0.65 W/(m K) of tunnelling, which was calculated again with the walls' scattering added to the modes' widths. The values by axis within one grain include tunnelling.", "Tunnelling isn't calculated again for the mean values without four-phonon scattering and with one isotope of each element, but is held at 0.65 W/(m K).", "By the fitted force constants, the lowest optical mode at Γ is 72 cm⁻¹, with 37% of its kinetic energy on O (10% on O1), 26% on Cu, 23% on Zn and 14% on P; and the lowest mode of the waves that double the cell, at q = (0, 0, 1/2), is 37 cm⁻¹, with 38% of its kinetic energy on O, 29% on Zn, 20% on Cu and 13% on P. Under 40 cm⁻¹ the fit can be off by tens of cm⁻¹, and can hide a weak instability. A mode can be low because its atoms are heavy, so these shares needn't show which atom is held most loosely.", "At 600 K its phonons are strongly damped. Heat then also shifts their frequencies, which is left out, and can change the value by a third or more.", "A separate calculation of its harmonic spectrum, by frozen waves, found no imaginary mode at its own wavevectors.", "The remaining notes are on the crystal's structure and ground state.", "The crystal lies 10 meV per atom above another structure of this formula, one from the Materials Project in space group P-1 too but with its atoms arranged differently.", "Without a U, the gap in r²SCAN of a compound with moments on an open d shell can be several times too narrow."]}, "run_times": {"this_property": ["Drawing of randomly displaced supercells: 5 s on 4 vCPUs (AMD EPYC).", "r²SCAN single point, 74 runs (spin-polarised): from 30 s (132 atoms, 4 k-points) to 4.2 min (220 atoms, 9 k-points) on 16 vCPUs, summing to 2.4 h.", "PBEsol+U single point, 3 runs (44 atoms, spin-polarised): from 18 s (24 k-points) to 55 s (90 k-points) on 16 vCPUs (Intel Xeon), summing to 96 s.", "PBEsol+U search for the lowest filling of the orbitals (44 atoms, 8 k-points, spin-polarised, light settings): 77 s on 4 vCPUs (Intel Xeon).", "PBEsol+U relaxation (44 atoms, 24 k-points, spin-polarised, 8 steps): 53 s on 16 vCPUs (Intel Xeon).", "PBEsol+U single point with band energies, 3 runs (44 atoms, 90 k-points, spin-polarised): from 94 s (bands at 45 k-points) to 2.4 min (bands at 107 k-points) on 16 vCPUs (Intel Xeon), summing to 5.6 min.", "PBEsol+U DFPT permittivity and Born charges with their ground state (44 atoms, 36 k-points, further k-points of its own for the field's response, spin-polarised): 4.3 min on 16 vCPUs (Intel Xeon).", "phono3py and FourPhonon, phonon Boltzmann transport with three-phonon scattering and randomly sampled four-phonon processes, after a fit of force constants to given forces (22 atoms, 343 three-phonon q-points): 19 min on 16 vCPUs (AMD EPYC).", "Together these used 47 vCPU-hours."]}}